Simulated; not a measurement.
{"formula": "Sr3Mn2HfO9", "space_group": "P-3m1", "property": "refractive index and optical absorption", "method": {"name": "r²SCAN+U by independent particles, moved to HSE06's gap, without excitons, local fields, phonons or spin–orbit coupling", "program": "dft", "known_error": "We have no test on magnets, and in our tests on 54 other crystals with direct gaps over 1.2 eV, it missed the refractive index measured below the gap by 3% on average."}, "notes": ["In a magnet one shift for all transitions is crude, and those within an ion's own shell, which colour many such crystals, are missing.", "The onsets share the error of HSE06's gap. In our tests on 44 magnetic insulators of 3d metals, HSE06 missed the measured gap, mostly an edge of absorption, by 0.7 eV on average, and was usually too wide.", "Coordinates of k are in the reciprocal axes of the conventional cell.", "The remaining notes are on the crystal's structure and ground state.", "In our tests on oxides, the gap in r²SCAN with a U missed measured ones by 0.5 eV on average, and was about as often too wide as too narrow.", "r²SCAN+U can choose the wrong magnetic order, or give one to a crystal that really has none."], "values": {"refractive_index_at_long_wavelengths": 2.27, "electronic_permittivity": 5.14, "refractive_index_at_589_nm": 2.38, "birefringence_at_long_wavelengths": 0.003, "birefringence_at_589_nm": 0.003, "abbe_number": 14, "onset_of_direct_absorption_at_1_per_μm_eV": 3.52, "onset_above_band_gap_eV": 0.35, "onset_of_direct_absorption_at_10_per_μm_eV": 3.73, "direct_absorption_at_589_nm_per_μm": 0, "efficiency_of_an_ideal_solar_cell_0.5_μm_thick_by_direct_absorption_percent": 1.2}, "structure": {"cell": {"a": 5.503, "c": 6.776}, "sites": [["Sr", "1a", 0, 0, 0], ["Sr", "2d", "1/3", "2/3", 0.317], ["Mn", "2d", "1/3", "2/3", 0.8386], ["Hf", "1b", 0, 0, 0.5], ["O", "3e", 0.5, 0, 0], ["O", "6i", 0.1735, 0.8265, 0.677]], "relaxed_in": "r²SCAN+U (U = 1.7 eV on Mn)", "starting_structure": "a calculated one from the Alexandria database"}, "ground_state": {"method": "r²SCAN+U", "program": "dft", "energy_above_hull_meV_per_atom": 15, "magnetic_order": "antiferromagnetic"}, "notes_on_the_results": {"notes": ["Every transition is moved up by 1.18 eV, which makes the least direct gap 3.35 eV, as in HSE06. The band gap in HSE06 is 3.17 eV, and without phonons nothing is absorbed between the two.", "The transition across r²SCAN+U's least direct gap, at a point near k = (0.01, 0.07, 0.13), is weak: its Kane energy 2|p|²/m is 0.01 eV, as a mean over polarisations (0.02 across c and 0.00 along c). The first transition at that point whose mean Kane energy is 1 eV or more lies 0.41 eV higher.", "The polarisations' onsets lie close together: their spread, from where one reaches 1 per μm to where all do, is 0.01 eV.", "Up to 10 eV, the mean ε₂, smoothed, has peaks of 6.2 at 4.2 eV, 6.9 at 5.5 eV, 5.8 at 6.6 eV and 4.0 at 8.5 eV.", "Sunlight (AM1.5G) offers 1.1 mA/cm² above the band gap of 3.17 eV, of which a film 500 nm thick on a mirror, with no reflection at its front, absorbs 0.5 by direct transitions. With only the radiative loss of a perfect absorber with that gap, a film's efficiency would be 1.2%."]}, "run_times": {"this_property": ["HSE06 single point with band energies (15 atoms, 36 k-points, bands at 4 k-points, spin-polarised): 51 s on 16 vCPUs (AMD EPYC).", "r²SCAN+U single point with independent-particle optics, 2 runs (15 atoms, 288 k-points, spin-polarised): 47 s (1 k-point for the optics, 51 empty bands) and 6.3 min (71 empty bands) on 16 vCPUs (AMD EPYC).", "Together these used 2.1 vCPU-hours."]}}